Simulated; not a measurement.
{"formula": "CdZn2Te3", "space_group": "Cc", "property": "Seebeck coefficient against doping and temperature", "of": {"carriers": "electrons"}, "method": {"name": "Boltzmann equation at a constant relaxation time, on r²SCAN's bands with spin–orbit coupling and without rVV10", "program": "The DFT code and BoltzTraP2 26.3.1", "known_error": "In our only tests with gaps over 1 eV in r²SCAN, on three oxides and TiCoSb, whose gaps reach 2.2 eV, it fell short of all 14 measured coefficients, typically by a third."}, "notes": ["BoltzTraP2 interpolated the bands from 247 k-points that symmetry leaves distinct, and misses further points near the edges by about 1 meV.", "Each mass is that of one parabolic band with as many electrons and the same conductivity or Seebeck coefficient.", "The values without an axis are for grains of all orientations side by side. In so low a symmetry the axes are the conductivity's principal ones, which are found anew at each doping and temperature.", "While one sign of carrier conducts, the coefficient depends on how the relaxation time changes with energy, and not on its length. The second set of values has scattering in proportion to the density of states, which in doped crystals missed measurements by more, nearly always falling short, and sometimes had the wrong sign.", "Doping only moves the Fermi level in the static crystal's bands, which is crude at 10²¹ per cm³. Phonon drag and polarons are left out, and whether the crystal can be so doped or so heated isn't calculated.", "The remaining notes are on the crystal's structure and ground state.", "The gap in r²SCAN+rVV10 is typically 20 to 30% too narrow, by our tests.", "With spin–orbit coupling a gap in r²SCAN+rVV10 is usually too narrow, so it needn't be nearer the real one than the gap without."], "caution": "Some of these results are doubtful; see the notes after them.", "structure": {"cell": {"a": 7.614, "b": 13.23, "c": 7.596, "beta": 109.18}, "sites": [["Cd", "4a", 0, 0.086, 0], ["Zn", "4a", 0.0006, 0.4169, 0.0019], ["Zn", "4a", 0.0008, 0.2542, 0.5026], ["Te", "4a", 0.1092, 0.4183, 0.3699], ["Te", "4a", 0.133, 0.2598, 0.8716], ["Te", "4a", 0.1357, 0.0927, 0.3904]], "relaxed_in": "r²SCAN+rVV10", "starting_structure": "a calculated one from the Alexandria database"}, "values": {"net_doping_per_cm3": [1e+18, 1e+19, 1e+20, 1e+21], "seebeck_coefficient_microvolt_per_K": {"300 K": [-210, -70, null, null], "600 K": [-300, -130, -63, null], "900 K": [-362, -183, -107, null]}, "seebeck_coefficient_with_scattering_by_density_of_states_microvolt_per_K": {"300 K": [-161, -36, null, null], "600 K": [-242, -77, 16, null], "900 K": [-293, -114, 8, null]}, "seebeck_coefficient_by_axis_microvolt_per_K": {"best conducting": {"300 K": [-210, -70, null, null], "600 K": [-300, -130, -66, null], "900 K": [-363, -184, -112, null]}, "second": {"300 K": [-210, -70, null, null], "600 K": [-300, -130, -63, null], "900 K": [-362, -182, -107, null]}, "third": {"300 K": [-210, -70, null, null], "600 K": [-300, -129, -61, null], "900 K": [-361, -182, -103, null]}}, "conductivity_over_relaxation_time_1e18_per_ohm_m_s": {"300 K": [0.25, 2.2, null, null], "600 K": [0.23, 2.0, 13, null], "900 K": [0.2, 1.9, 13, null]}, "conductivity_over_relaxation_time_by_axis_1e18_per_ohm_m_s": {"best conducting": {"300 K": [0.25, 2.2, null, null], "600 K": [0.23, 2.1, 13, null], "900 K": [0.21, 1.9, 13, null]}, "second": {"300 K": [0.25, 2.2, null, null], "600 K": [0.23, 2.0, 13, null], "900 K": [0.2, 1.9, 12, null]}, "third": {"300 K": [0.25, 2.1, null, null], "600 K": [0.22, 2.0, 13, null], "900 K": [0.2, 1.9, 12, null]}}, "undoped_seebeck_coefficient_microvolt_per_K": {"900 K": -463}, "undoped_seebeck_coefficient_with_scattering_by_density_of_states_microvolt_per_K": {"900 K": -738}, "undoped_seebeck_coefficient_by_axis_microvolt_per_K": {"best conducting": {"900 K": -462}, "second": {"900 K": -471}, "third": {"900 K": -457}}, "undoped_conductivity_over_relaxation_time_1e18_per_ohm_m_s": {"900 K": 0.0011}, "undoped_conductivity_over_relaxation_time_by_axis_1e18_per_ohm_m_s": {"best conducting": {"900 K": 0.0011}, "second": {"900 K": 0.0011}, "third": {"900 K": 0.0011}}, "undoped_carriers_of_each_sign_per_cm3": {"900 K": 4300000000000000.0}, "fermi_level_above_the_conduction_band_bottom_eV": {"300 K": [0.01, 0.14, null, null], "600 K": [-0.04, 0.12, 0.48, null], "900 K": [-0.13, 0.09, 0.44, null]}, "conductivity_mass_in_electron_masses": {"300 K": [0.11, 0.13, null, null], "600 K": [0.13, 0.14, 0.22, null], "900 K": [0.14, 0.15, 0.22, null]}, "seebeck_mass_in_electron_masses": {"300 K": [0.1, 0.11, null, null], "600 K": [0.11, 0.12, 0.23, null], "900 K": [0.12, 0.13, 0.28, null]}, "highest_power_factor_over_relaxation_time_1e10_W_per_m_K2_s": {"300 K": 1.3, "600 K": 5.9, "900 K": 20}, "doping_at_that_power_factor_per_cm3": {"300 K": 3e+18, "600 K": 1e+20, "900 K": 1e+20}, "seebeck_coefficient_at_that_power_factor_microvolt_per_K": {"300 K": -136, "600 K": -66, "900 K": -112}, "with_a_coefficient_of_at_least_100_microvolt_per_K": {"highest_power_factor_over_relaxation_time_1e10_W_per_m_K2_s": {"600 K": 3.4}, "doping_at_that_power_factor_per_cm3": {"600 K": 9e+18}, "seebeck_coefficient_at_that_power_factor_microvolt_per_K": {"600 K": -134}}, "gap_of_these_bands_eV": 1.33}, "ground_state": {"method": "r²SCAN+rVV10", "program": "dft", "energy_above_hull_meV_per_atom": 5, "magnetic_order": "none"}, "notes_on_the_results": {"notes": ["The bands have a gap of 1.33 eV, against a gap of 1.59 eV without spin–orbit coupling.", "Within 0.3 eV of their bottom, the conduction bands have minima at Γ (one valley).", "The undoped values hang on the gap, and the coefficient above all on the assumption that electrons and holes have the same relaxation time. At 900 K they hold only for a perfect crystal, since a real one's defects can outnumber so few carriers. At 300 and 600 K the gap is too wide for the sums to give them.", "A null Seebeck coefficient at one doping is where the Fermi level would lie over 0.5 eV beyond the gap, which wasn't calculated.", "The highest power factor is sought among the dopings of 10¹⁷ to 10²¹ per cm³ that give the coefficient the carriers' own sign, and leave the Fermi level within 0.5 eV of the gap. At 600 and 900 K it is still rising at one of those limits. At 600 K its coefficient is under 100 μV/K in size, so the carriers' own conduction of heat would leave a poor thermoelectric."]}, "run_times": {"this_property": ["r²SCAN single point, 2 runs (12 atoms): 14 s (3×3×3 k-mesh) and 1.9 min (5×5×5 k-mesh) on 4 vCPUs.", "r²SCAN single point with band energies (12 atoms, 3×3×3 k-mesh, bands at 72 k-points): 14 s on 16 vCPUs (AMD EPYC).", "r²SCAN single point with band energies (12 atoms, 3×3×3 k-mesh, bands at 5 k-points): 17 s on 4 vCPUs (Intel Xeon Platinum 8488C).", "r²SCAN+SOC single point with band energies, 4 runs (12 atoms, 3×3×3 k-mesh): from 32 s (bands at 12 k-points) to 2.0 min (bands at 144 k-points) on 16 vCPUs (AMD EPYC), summing to 4.3 min.", "BoltzTraP2, band interpolation and Boltzmann transport (12 atoms, 14 bands, 247 irreducible k-points): 18 s on 4 vCPUs (AMD EPYC).", "BoltzTraP2, band interpolation and search for valleys (12 atoms, 14 bands, 247 irreducible k-points): 11 s on 4 vCPUs (AMD EPYC).", "Together these used 84 vCPU-minutes."]}}